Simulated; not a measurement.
{"formula": "C14H18O12S2Zn", "space_group": "P-1", "property": "large polarons", "method": {"name": "r²SCAN+rVV10, by Fröhlich's model and Feynman's solution of it, from the band masses, the Born charges and the vibrations at Γ, with the response to a field in r²SCAN", "program": "dft", "known_error": "In our tests on six simple semiconductors and halides, the electrons' coupling lay within 20% of the value that follows from measurements in five (listed by Devreese, arXiv:cond-mat/0004497) and was half of it in CuCl (whose measured phonon we took from memory), and holes, edges of d or f bands and compounds of Pb, Bi or Po weren't tested."}, "notes": ["Masses are in electron masses, at the polar phonons' energy from each band edge, and α is the Fröhlich coupling. The model leaves out short-range forces, which can trap a carrier whatever its α.", "Here k is in the reciprocal vectors of the cell that is given.", "The remaining notes are on the crystal's structure and ground state.", "The gap in r²SCAN+rVV10 is typically 20 to 30% too narrow, by our tests."], "structure": {"cell": {"a": 5.356, "b": 6.85, "c": 11.995, "alpha": 90.8, "beta": 95.89, "gamma": 101.68}, "sites": [["Zn", "1a", 0, 0, 0], ["H", "2i", 0.0357, 0.6597, 0.9028], ["H", "2i", 0.0954, 0.0227, 0.676], ["H", "2i", 0.0988, 0.6086, 0.4556], ["H", "2i", 0.1062, 0.7087, 0.2578], ["H", "2i", 0.1036, 0.133, 0.478], ["H", "2i", 0.1682, 0.2636, 0.18], ["H", "2i", 0.3015, 0.3962, 0.8868], ["H", "2i", 0.3098, 0.5836, 0.7393], ["H", "2i", 0.4776, 0.6091, 0.9079], ["C", "2i", 0.2705, 0.1048, 0.6466], ["C", "2i", 0.2751, 0.689, 0.4275], ["C", "2i", 0.2779, 0.7441, 0.3166], ["C", "2i", 0.2745, 0.1629, 0.5368], ["C", "2i", 0.4925, 0.3025, 0.3772], ["C", "2i", 0.4984, 0.7386, 0.5017], ["C", "2i", 0.4958, 0.1514, 0.7191], ["O", "2i", 0.1035, 0.2669, 0.1004], ["O", "2i", 0.2495, 0.8496, 0.0862], ["O", "2i", 0.2882, 0.6069, 0.6561], ["O", "2i", 0.2837, 0.1481, 0.9024], ["O", "2i", 0.2936, 0.2506, 0.314], ["O", "2i", 0.3125, 0.5397, 0.8717], ["S", "2i", 0.4889, 0.0512, 0.8567]], "relaxed_in": "r²SCAN+rVV10", "starting_structure": "a measured one from the Crystallography Open Database"}, "values": {"electron_frohlich_coupling": null, "electron_polaron_binding_meV": null, "electron_polaron_mass_m_e": null, "hole_frohlich_coupling": 4.25, "hole_polaron_binding_meV": 269, "hole_polaron_mass_m_e": null, "mean_longitudinal_polar_phonon_meV": 59}, "ground_state": {"method": "r²SCAN+rVV10", "program": "dft", "energy_above_hull_meV_per_atom": 162, "magnetic_order": "none"}, "notes_on_the_results": {"notes": ["ε∞ is 2.93 and ε₀ is 4.43, and 1/ε∞ − 1/ε₀, as a mean over directions, is 0.116. The longitudinal polar modes that screen most lie between 18 and 184 meV. One mean stands for them only roughly.", "Electrons, at the zone-boundary point k = (0.5, 0, 0): the conductivity mass is 4.2, and α uses ⟨√m⟩² = 5.8. Summed over the polar modes, α is 4.67, and with a mean phonon of 59 meV the length √(ħ/2mω) is 3.3 Å. The polaron is bound by 297 meV, and its mass is 26. With the band's anisotropy, the coupling adds to the polaron's mass, to first order, as α = 7.15 would in a round band. By direction and band, the masses run from about 1.5 to 43 or more, so one mass stands for them only roughly. The polaron's mass is unsure, since at so strong a coupling it rises steeply with any error in α, and the carrier may trap itself. None of these numbers for the electrons counts as a value, since in some directions their band turns back short of the energy at which its mass is fitted, so that the fitted masses jump from one direction to the next.", "Holes, at the zone-boundary point k = (−0.5, 0.5, 0.5): the conductivity mass is 4.3, and α uses ⟨√m⟩² = 4.9. Summed over the polar modes, α is 4.25, and with a mean phonon of 59 meV the length √(ħ/2mω) is 3.6 Å. The polaron is bound by 269 meV, and its mass is 17. With the band's anisotropy, the coupling adds to the polaron's mass, to first order, as α = 5.47 would in a round band. By direction and band, the masses run from about 2.2 to 38 or more, so one mass stands for them only roughly. So heavy a carrier, with so short a length, may really be a small polaron, which this model doesn't describe. The band is no ellipsoid, and by a rough estimate its warping could change the polaron's mass by over a fifth. So the polaron's mass counts as no value.", "Each band within 0.12 eV of an edge is calculated out to 0.4 Å⁻¹ from it, and interpolated smoothly between the calculated directions. The conductivity mass is from the carriers' mean squared speed in those bands, by Boltzmann's weights. Their kT is set to two fifths of the phonons' energy, so that a parabolic band's current would be carried at that energy.", "For the coupling and the range of masses, a band is taken as a parabola in each direction, which understates α and the polaron's mass where it flattens further out. Where it doesn't reach the phonons' energy, the parabola is fitted where it comes nearest to that, and is rough. In the coupling, a split-off band counts by its Boltzmann factor at 300 K, or is left out if it's over 0.04 eV away and flat in some direction. A polaron's mass is the conductivity mass times the factor that Feynman's whole solution gives for the ellipsoid that best fits its band.", "The remaining notes are on the crystal's structure and ground state.", "Its volume ends 5% smaller than in the measured structure from which it began. The calculation leaves out thermal and zero-point expansion."]}, "run_times": {"this_property": ["r²SCAN+rVV10 finite-difference Γ-point phonons with their ground state (47 atoms, 40 k-points): 9.9 min on 16 vCPUs (AMD EPYC).", "r²SCAN DFPT permittivity and Born charges with their ground state (47 atoms, 40 k-points, further k-points of its own for the field's response): 48 s on 16 vCPUs (Intel Xeon).", "r²SCAN+rVV10 single point with band energies, 2 runs (47 atoms, 24 k-points, bands at 189 k-points): 14 to 87 s each on 16 vCPUs.", "Together these used 3.3 vCPU-hours."]}}